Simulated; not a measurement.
{"formula": "C4H10N12O2", "space_group": "Cc", "property": "spin–orbit splittings at the band edges", "method": {"name": "r²SCAN with spin–orbit coupling", "program": "dft", "known_error": "In our tests on 11 semiconductors with no atom heavier than tellurium, r²SCAN's split-off energies were typically 5% under the measured ones (in Carrier and Wei, arXiv:cond-mat/0403409), while its gaps are usually too narrow, and its spin splittings have had only one test against measurement (Sakano et al., arXiv:1205.3005)."}, "notes": ["The bands, and so the gap, were made self-consistent with spin–orbit coupling, with no atom moved.", "Coordinates of k are in the reciprocal axes of the conventional cell.", "The remaining notes are on the crystal's structure and ground state.", "In a crystal of molecules, the gap in r²SCAN+rVV10 was typically 35 to 45% narrower than by G₀W₀ in our tests."], "values": {"r²SCAN_gap_without_the_coupling_eV": 3.0, "r²SCAN_gap_with_the_coupling_eV": 3.0, "valence_top_at": "zone-boundary point k = (0.5, 0.5, 0)", "conduction_bottom_at": "near k = (0, 0.5, 0)", "valence_spin_splitting_meV": 0, "valence_spin_splitting_coefficient_α_eV_Å": "under 0.05", "conduction_spin_splitting_meV": 0}, "structure": {"cell": {"a": 4.586, "b": 17.277, "c": 12.688, "beta": 93}, "sites": [["C", "4a", 0, 0.0234, 0], ["C", "4a", 0.1039, 0.271, 0.7252], ["C", "4a", 0.2018, 0.0808, 0.9679], ["C", "4a", 0.3464, 0.084, 0.8696], ["H", "4a", 0.0361, 0.1589, 0.7006], ["H", "4a", 0.0797, 0.3057, 0.1007], ["H", "4a", 0.1276, 0.3863, 0.7534], ["H", "4a", 0.1417, 0.1385, 0.3189], ["H", "4a", 0.1516, -0.0036, 0.7816], ["H", "4a", 0.3031, 0.2994, 0.2909], ["H", "4a", 0.3093, 0.2238, 0.5195], ["H", "4a", 0.3994, 0.134, 0.4133], ["H", "4a", 0.4162, 0.3253, 0.6444], ["H", "4a", 0.436, 0.0447, 0.7233], ["O", "4a", 0.4209, 0.4346, 0.6757], ["O", "4a", 0.4843, 0.1789, 0.9709], ["N", "4a", 0.0216, 0.3556, 0.3737], ["N", "4a", 0.0413, 0.3352, 0.7778], ["N", "4a", 0.2061, 0.4578, 0.0958], ["N", "4a", 0.2205, 0.425, 0.0028], ["N", "4a", 0.2885, 0.1395, 0.0269], ["N", "4a", 0.3145, 0.0362, 0.787], ["N", "4a", 0.3259, 0.2729, 0.6608], ["N", "4a", 0.3214, 0.1662, 0.3506], ["N", "4a", 0.365, 0.2089, 0.5955], ["N", "4a", 0.3812, 0.48, 0.5955], ["N", "4a", 0.3987, 0.4637, 0.9422], ["N", "4a", 0.4547, 0.2939, 0.2356]], "relaxed_in": "r²SCAN+rVV10", "starting_structure": "a measured one from the Crystallography Open Database"}, "ground_state": {"method": "r²SCAN+rVV10", "program": "dft", "energy_above_hull_meV_per_atom": 366, "magnetic_order": "none"}, "notes_on_the_results": {"notes": ["Without the coupling, neither edge is a threefold level that lies clear of the other bands, so no split-off energy is given.", "Spins at the valence edge: the band's two branches lie within 1 meV of each other. Near the zone-boundary point k = (0.5, 0.5, 0) they have no splitting that is linear in k, or one with a coefficient under 0.05 eV Å.", "Spins at the conduction edge: the band's two branches lie within 1 meV of each other. The edge lies 0.182 Å⁻¹ from Γ, where time reversal makes them meet, and 2.3 meV lower than the band there. That is more than the splitting, so the edge has been moved by something else, and no linear coefficient describes it.", "The remaining notes are on the crystal's structure and ground state.", "Its volume ends 6% smaller than in the measured structure from which it began. The calculation leaves out thermal and zero-point expansion."]}, "run_times": {"this_property": ["r²SCAN single point, 2 runs (56 atoms): 17 s (20 k-points) and 29 s (96 k-points) on 16 vCPUs (Intel Xeon).", "r²SCAN single point with band energies, 3 runs (56 atoms, 20 k-points): from 9 s (bands at 15 k-points) to 37 s (bands at 61 k-points) on 16 vCPUs, summing to 78 s.", "r²SCAN+SOC single point with band energies (56 atoms, 20 k-points, with a search for the band edges over many further k-points): 2.7 min on 16 vCPUs (Intel Xeon).", "Together these used 77 vCPU-minutes."]}}